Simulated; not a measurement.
{"formula": "C7H10N2", "space_group": "P2_1/c", "property": "band gap", "method": {"name": "HSE06, without phonons or spin–orbit coupling, but for the values that name the coupling", "program": "dft", "known_error": "In our tests on crystals of molecules or rare-gas atoms, HSE06's gap was 2 to 4.6 eV narrower than our G₀W₀'s and 3.8 narrower than one measured band gap, though 0.3 above one edge of absorption."}, "notes": ["HSE06's band edges were sought on its k-mesh, at points where the ground state's bands lie at or near their edges, and where its own levels pointed to a narrower gap. So a place that symmetry doesn't fix is usually taken from those bands, and is only rough.", "Coordinates of k are in the reciprocal axes of the conventional cell."], "values": {"band_gap_eV": 4.3, "gap_type": "indirect", "valence_top_at": "Γ", "conduction_bottom_at": "zone-boundary point k = (0.5, 0.5, 0)", "least_direct_gap_eV": 4.4, "least_direct_gap_at": "near k = (0.48, 0.33, 0.07)", "band_gap_with_spin_orbit_eV": 4.3}, "structure": {"cell": {"a": 11.506, "b": 7.467, "c": 7.603, "beta": 89.79}, "sites": [["C", "4e", 0.0984, 0.1721, 0.3302], ["C", "4e", 0.1572, 0.5563, 0.6036], ["C", "4e", 0.1883, 0.0594, 0.2398], ["C", "4e", 0.2391, 0.6629, 0.5196], ["C", "4e", 0.3046, 0.0664, 0.2939], ["C", "4e", 0.3546, 0.6537, 0.5717], ["C", "4e", 0.3886, 0.5401, 0.7077], ["H", "4e", 0.0128, 0.1514, 0.2725], ["H", "4e", 0.0668, 0.5631, 0.5649], ["H", "4e", 0.0918, 0.1404, 0.4708], ["H", "4e", 0.1188, 0.1848, 0.8219], ["H", "4e", 0.2141, 0.7507, 0.4128], ["H", "4e", 0.2768, 0.2417, 0.4961], ["H", "4e", 0.42, 0.7313, 0.5022], ["H", "4e", 0.4022, 0.1302, 0.5095], ["H", "4e", 0.4397, 0.0987, 0.8167], ["H", "4e", 0.4671, 0.5905, 0.208], ["N", "4e", 0.3414, 0.1824, 0.4266], ["N", "4e", 0.504, 0.5351, 0.7665]], "relaxed_in": "r²SCAN+rVV10", "starting_structure": "a measured one from the Crystallography Open Database"}, "ground_state": {"method": "r²SCAN+rVV10", "program": "dft", "energy_above_hull_meV_per_atom": 105, "band_gap_eV": 3.53, "magnetic_order": "none"}, "notes_on_the_results": {"notes": ["Spin–orbit coupling doesn't change the gap in r²SCAN on this structure, and so is taken not to change HSE06's.", "The remaining notes are on the crystal's structure and ground state.", "Its volume ends 8% smaller than in the measured structure from which it began. The calculation leaves out thermal and zero-point expansion."]}, "run_times": {"this_property": ["HSE06 single point with band energies (76 atoms, 8 k-points, bands at 5 k-points): 45 s on 16 vCPUs (Intel Xeon).", "r²SCAN single point, 2 runs (76 atoms): 11 s (18 k-points) and 16 s (75 k-points) on 16 vCPUs.", "r²SCAN single point with band energies, 2 runs (76 atoms, 18 k-points): 24 s (bands at 37 k-points) and 40 s (bands at 67 k-points) on 16 vCPUs (Intel Xeon).", "r²SCAN+SOC single point with band energies (76 atoms, 18 k-points, with a search for the band edges over many further k-points): 23 s on 16 vCPUs (Intel Xeon).", "Together these used 42 vCPU-minutes.", "Of these, the runs added for a study of the band edges with spin–orbit coupling (methods run: r²SCAN, r²SCAN+SOC) used 30 vCPU-minutes.", "A calculation may also rest on runs that weren't added for it."]}}